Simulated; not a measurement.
{"series": "Core levels of the products of the adsorption of the hydrogen halides on bare bixbyite In₂O₃(111)", "what_changes": "the halogen", "about": "These values are gathered from the members' own records, and the series may have further members that aren't given here. A pair of members is compared in the methods that have both. The methods disagree on it if two put it in opposite orders, each by more than any stated margin, and it's otherwise too close to tell if one is within that margin. Signs are counted likewise. A percentage is null where the mean size is within the margin. Agreement between methods doesn't show that they're right.", "quantities": [{"quantity": "shift of the named atom's line from the free molecule's, in eV", "methods_and_checks": ["Plane-wave PAW DFT in VASP 6.6.1, as the difference of total energies with and without a core hole, corrected on a surface for the hole's periodic images. Each functional takes the same structure, which r²SCAN+rVV10 in our DFT code relaxed, mostly from a learned potential's proposal. Each element's binding energies are tied to one measured line, so the functionals' agreement on their size shows little, and it's their changes between members that test them. The runs have a frozen core, and on our test molecules r²SCAN's 2p shifts of Al, Si, P and S were on average 6 to 7% larger than all-electron PySCF's, by up to 0.6 eV, and some metals' were off by as large a share or more. A small shift whose initial- and final-state parts nearly cancel can be off by a larger one. A member with unlike atoms of an element gives the sort that its note names. Unless the quantity names an element, that atom can be of another element from one member to the next, as the one that binds comes first. Outside metals each face has its own zero, its vacuum level, so a change of binding energy between faces includes that of their potentials, and spectra wouldn't show it as it stands. Members can differ in their site and coverage, and their own records have the known errors."], "members": [{"member": "HF", "note": "1s of F, bonded to 2 In of the surface; counted from free HF's F bonded to H; its sort is unchecked against measurements", "r²SCAN": -5.58, "HSE06": -5.7, "PBEsol": -5.62}, {"member": "HCl", "note": "2p3/2 of Cl, bonded to 2 In of the surface; counted from free HCl's Cl bonded to H; its sort is unchecked against measurements", "r²SCAN": -3.84, "HSE06": -3.87, "PBEsol": -3.83}, {"member": "HBr", "note": "3d5/2 of Br, bonded to 2 In of the surface; counted from free HBr's Br bonded to H; its sort is unchecked against measurements", "r²SCAN": -3.33, "HSE06": -3.34, "PBEsol": -3.3}], "agreement": {"margin": 0.1, "all methods": {"on_each_member's_sign": {"agree": 3, "disagree": 0}, "on_each_pair's_order": {"agree": 3, "disagree": 0}}, "HSE06 against r²SCAN": {"on_each_member's_sign": {"agree": 3, "disagree": 0}, "on_each_pair's_order": {"agree": 3, "disagree": 0}, "mean_difference": -0.0533, "mean_absolute_difference_as_percent_of_the_mean_size": 1.3, "mean_absolute_difference_in_changes_between_members_as_percent_of_their_mean_size": 4.9}, "PBEsol against r²SCAN": {"on_each_member's_sign": {"agree": 3, "disagree": 0}, "on_each_pair's_order": {"agree": 3, "disagree": 0}, "mean_difference": 0.0, "mean_absolute_difference_as_percent_of_the_mean_size": 0.6, "mean_absolute_difference_in_changes_between_members_as_percent_of_their_mean_size": 3.1}}}, {"quantity": "shift from the substrate's own line, of a surface atom that the species has changed, in eV", "methods_and_checks": ["Plane-wave PAW DFT in VASP 6.6.1, as the difference of total energies with and without a core hole, corrected on a surface for the hole's periodic images. Each functional takes the same structure, which r²SCAN+rVV10 in our DFT code relaxed, mostly from a learned potential's proposal. Each element's binding energies are tied to one measured line, so the functionals' agreement on their size shows little, and it's their changes between members that test them. The runs have a frozen core, and on our test molecules r²SCAN's 2p shifts of Al, Si, P and S were on average 6 to 7% larger than all-electron PySCF's, by up to 0.6 eV, and some metals' were off by as large a share or more. A small shift whose initial- and final-state parts nearly cancel can be off by a larger one. A member with unlike atoms of an element gives the sort that its note names. Unless the quantity names an element, that atom can be of another element from one member to the next, as the one that binds comes first. Outside metals each face has its own zero, its vacuum level, so a change of binding energy between faces includes that of their potentials, and spectra wouldn't show it as it stands. Members can differ in their site and coverage, and their own records have the known errors."], "members": [{"member": "HF", "note": "3d5/2 of surface In bonded to 5 O, and to F of the species; its sort is unchecked against measurements", "r²SCAN": 0.21, "HSE06": 0.22, "PBEsol": 0.21}, {"member": "HCl", "note": "3d5/2 of surface In bonded to 5 O, and to Cl of the species; its sort is unchecked against measurements", "r²SCAN": 0.24, "HSE06": 0.23, "PBEsol": 0.23}, {"member": "HBr", "note": "3d5/2 of surface In bonded to 5 O, and to Br of the species; its sort is unchecked against measurements", "r²SCAN": 0.24, "HSE06": 0.23, "PBEsol": 0.24}], "agreement": {"margin": 0.1, "all methods": {"on_each_member's_sign": {"agree": 3, "disagree": 0}, "on_each_pair's_order": {"agree": 0, "disagree": 0, "too_close_to_tell": 3}}, "HSE06 against r²SCAN": {"on_each_member's_sign": {"agree": 3, "disagree": 0}, "on_each_pair's_order": {"agree": 0, "disagree": 0, "too_close_to_tell": 3}, "mean_difference": -0.00333, "mean_absolute_difference_as_percent_of_the_mean_size": 4.3, "mean_absolute_difference_in_changes_between_members_as_percent_of_their_mean_size": null}, "PBEsol against r²SCAN": {"on_each_member's_sign": {"agree": 3, "disagree": 0}, "on_each_pair's_order": {"agree": 0, "disagree": 0, "too_close_to_tell": 3}, "mean_difference": -0.00333, "mean_absolute_difference_as_percent_of_the_mean_size": 1.4, "mean_absolute_difference_in_changes_between_members_as_percent_of_their_mean_size": null}}}]}